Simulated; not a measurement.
{"title": "A matched pair for the selective deposition of Mo: MoO₂Cl₂, with Si(nPr)(OMe)₃ as the inhibitor, on Cu(111) and on HfO₂", "precursor": "MoO₂Cl₂ [dichlorodioxomolybdenum]", "inhibitor": "Si(nPr)(OMe)₃ [trimethoxy(propyl)silane]", "co-reactant": "H₂ [hydrogen]", "series": ["Selective deposition: MoO₂Cl₂ [dichlorodioxomolybdenum], after Si(nPr)(OMe)₃ [trimethoxy(propyl)silane], on two surfaces. The first is each member in turn, and the second is amorphous HfO₂ with 6.7 OH per nm²", "Selective deposition: each precursor, after Si(nPr)(OMe)₃ [trimethoxy(propyl)silane], on two surfaces. The first is bare Cu(111), and the second is amorphous HfO₂ with 6.7 OH per nm²", "Selective deposition: MoO₂Cl₂ [dichlorodioxomolybdenum], after each inhibitor, on two surfaces. The first is bare Cu(111), and the second is amorphous HfO₂ with 6.7 OH per nm²"], "method": "Plane-wave PAW DFT, on periodic slabs. Learned potentials quenched any glass and proposed the poses and paths, and r²SCAN+rVV10 refined the lowest, so it gives the structures, bond lengths and charges. The other functionals' energies are single points on those structures, with hybrids only where the slab has a gap. A lower pose or path may exist, and only a few sorts of first reaction were searched. On a layer those were up to three sorts at what is left of the surface, and one attack on the inhibitor.", "known_errors": "Such calculations failed our test of whether they predict a measured selectivity. A kinetic rule, which we fixed beforehand, turned their energies into a call of growth on one surface, on the other, or with no selectivity. It was right for 22 of 50 published cases (44%), where always saying “no selectivity” is right for 25. Of the 25 selective cases it got 6 and had 3 backwards, and it called 9 of the other 25 selective. Where all the functionals agreed it was right for 19 of 38. On 24 further cases it got 11, as does that same guess. This tests the slabs, the energies and that rule together, and says nothing of any one energy's accuracy. The simpler comparisons of rates that are given here weren't tested themselves, and neither they nor the methods' agreement should be read as a forecast of whether or where a film grows. Each surface is one small, ideal patch, which is taken to stay as it is. A rate is that of the most reactive site that was found, however scarce, so a face with few such sites can seem as reactive as one with many. Steps, grain boundaries, dirt, later reactions, the precursor's decomposition in the gas and the growth of nuclei are left out, so a ratio of first steps' rates isn't a film's selectivity. This method's transition states missed our check against measurements: r²SCAN+rVV10 put 18 of 19, mostly of small molecules on silicon and metals, lower against the gas than experiments do, and was off by 0.38 eV on average (76% of their mean size, or 3.7 decades in a rate at 250 °C), and rev-vdW-DF2 by 0.30 eV (59%). A second check judged r²SCAN+rVV10's mean errors by pass marks that we fixed beforehand. Its measurements are mostly of small molecules, and its desorptions mostly of weakly bound ones, near 200 K. The 55 free-energy barriers to desorption from metals were 22% off, mostly too high, which passes, but is no better than guessing one value for all (rev-vdW-DF2 was 30% off, mostly too low, and misses). Without Au and Ag r²SCAN+rVV10's error is 32%, which would miss. The 31 on bare oxides and graphite were 18% off, which passes (rev-vdW-DF2 was 29% off, and misses). The 20 prefactors of desorption were 1.5 decades off, mostly too high, which only just passes, but is no better than guessing one value for all. The 16 free-energy barriers to a first reaction on metals were 26% off, mostly too low, which misses (rev-vdW-DF2 was 26% off, mostly too low, and misses). The 14 free-energy barriers to a layer's decomposition on metals were 51% off, mostly too high, which misses, and is no better than guessing one value for all (rev-vdW-DF2 was 50% off, and misses). The worst was four times too high, in a perfect layer that left its fragments no free site, and 3 more layers gave no value. The 10 chances that a precursor reacts at a collision were 4.2 decades off, too high in 8, which misses, and is no better than guessing one value for all (rev-vdW-DF2 was 4.0 decades off, too high in 8, and misses). About half of those references are our estimates from the dose that saturates a face, whereas the calculation is for its best site. The 12 chances that H₂ or CH₄ reacts at a collision with a metal were 1.6 decades off, too high in 12, which passes (rev-vdW-DF2 was 1.0 decades off, too high in 10, and passes). The 43 full layers' densities were 27% off, which misses. On metals the outcome was right for 42 of 43 molecules that react on heating, and 18 of 27 that leave whole, which misses. Another 5 of its slowest cases hadn't ended. No rate was checked for a precursor of Mo, Ru or Hf, on a native oxide, or for any precursor on a layer.", "definitions": "Energies are electronic ones, in eV, with no zero-point term. A binding energy, a top and a reaction energy count from the surface and the molecule apart, and are negative where they lie lower. A reaction's top is its highest saddle, or what stands in for one, and its products may lie higher still. Its barrier is that top above the whole molecule's bound state, as it's given. No barrier was searched between that state and the gas or a path's start, so the desorption barrier is taken as the binding's size. A reaction's values are those of the site where its path was followed, and its product may lie lower at another. A table of the fastest reaction's rates takes each method's own fastest at each temperature. But on a layer each reaction's way in from the gas was followed too, and gives the top where it's the harder step. A layer's loss counts from the intact layer, with any co-reactant apart. It's that of one of the better-held molecules, so a weaker one may go sooner, and the last ones later. A method that has no value for it is given r²SCAN+rVV10's in the fates. Those and the uptakes are a freshly dosed layer's, before any co-reactant. A star marks what is bound to the surface, and ·H a molecule or ligand that has taken up a hydrogen.", "rates": {"about": "Rates are by transition-state theory, from each named method's energies on r²SCAN+rVV10's structures, with a value for each temperature. The spread is the range of the methods' logarithms. rev-vdW-DF2 and optB88-vdW are close kin, so their agreement shows little. Gases are ideal, with their translation, rigid rotation, symmetry number and spin. Calculated vibrations are r²SCAN+rVV10's harmonic ones, of the whole molecule and of the surface's light atoms that it engages. A small imaginary one counts as real, and any under 50 cm⁻¹ is raised to that. Vibrations from the clean face are r²SCAN+rVV10's harmonic ones for the same sort of state without the inhibitor, so they leave out any entropy that crowding takes. Estimated vibrations come from a rule of ours, which turns a gas's rigid motions into soft vibrations and is fitted to calculated ones, so their prefactors are only typical ones. On 919 calculated states, most of them outside that fit, it misses the free energy's thermal part by 12% on average (about 13-fold in a rate at 280 °C), and by far more with bulky ligands, so it's shifted to match a like calculated state where there is one. Every site is taken to cover 0.2 nm², to match the calculated one, to ignore its neighbours and to trap each molecule that strikes it while it's empty. Desorption follows from that by detailed balance. “At once” marks a constant over kT/h, about 10¹³ s⁻¹, where this theory fails and no spread is given. A reaction's rate is how fast an unreacted site is converted for good, if that were its only reaction. A product can fall back until its by-product leaves, or until a further step uses it up, which is assumed to take a second. Only the time that a site spends unreacted is counted, so a rate can exceed that step's. A layer's group that leaves as a molecule counts as lost only once it's in the gas. An H atom that splits off an arriving molecule on a metal is assumed not to return. The rate includes the wait for a molecule, so it can't exceed the collisions, and methods that all reach that limit may still differ on the barrier. Tunnelling, other conformers and a weakly bound molecule's free gliding are left out, so the spread isn't the whole error. These are single steps on an ideal face, and not rates of growth.", "celsius": [250, 400, 550], "pressures_Pa": {"precursor": 10, "inhibitor": 100, "co-reactant": 100}}, "surfaces": {"Cu(111)": {"is": "bare Cu(111)", "work_function_eV": {"r²SCAN+rVV10": 4.93}}, "HfO₂": {"is": "amorphous HfO₂ with 6.7 OH per nm²", "note": "This is one patch of 1.2 nm² of one glass, whose sites differ from each other and from other patches'.", "slab's_band_edges_from_the_vacuum_eV": {"r²SCAN+rVV10": {"highest_filled": -5.69, "lowest_empty": -1.4}, "HSE06-D3(BJ)": {"highest_filled": -6.39, "lowest_empty": -1.07}}}}, "precursor_on_the_clean_surfaces": {"Cu(111)": {"cell": "0.88 nm², 64 atoms before the gas, 4×4 k-points and 540 eV", "whole_molecule": {"held_by": "3 bonds between its Mo and the face's Cu, 2 bonds between its O and the face's Cu and 3 bonds between its Cl and the face's Cu", "shortest_distances_Å": {"its Mo to the face's Cu": 2.62, "its O to the face's Cu": 2.05, "its Cl to the face's Cu": 2.49}, "its_most_stretched_bond": "Mo–Cl, by 16%", "bader_charge_of_the_bound_molecule_e": -0.77, "binding_energy_eV": {"r²SCAN+rVV10": -1.45, "rev-vdW-DF2": -0.88, "optB88-vdW": -0.93, "spread": "0.57 eV (39%)"}, "vibrations": "calculated", "desorption": {"log10_prefactor_per_second_at_400_C": 16.4, "log10_rate_constant_per_second": {"r²SCAN+rVV10": [3.7, 6.5, 8.3], "rev-vdW-DF2": [9.2, 10.8, 11.8], "optB88-vdW": [8.7, 10.4, 11.5], "spread": [5.5, 4.3, 3.5]}}}, "fastest_reaction_by_r²SCAN+rVV10_at_400_C": {"equation": "MoO₂Cl₂ → MoO₂Cl* + Cl* (one of its paths)", "doubts": ["Some of these results are doubtful; see the notes after them."], "sort": "a reaction in which its Mo–Cl bond parts", "lengths_at_its_top_Å": {"Mo–Cl, parting": 3.19}, "bader_charge_of_the_gas's_atoms_at_its_end_e": -0.9, "reaction_energy_eV": {"r²SCAN+rVV10": -1.91, "rev-vdW-DF2": -1.23, "optB88-vdW": -1.27, "spread": "0.68 eV (36%)"}, "vibrations": "calculated", "log10_prefactor_per_second_at_400_C": 12.2, "notes_on_the_results": {"doubts": ["By r²SCAN+rVV10 at 400 °C its product mostly falls back, so its rate rests on the assumed further step, and would be higher if that is quicker, as when its parts move apart on the metal or one of them desorbs.", "Its reaction energy is that of a lower form of the product, to which no way was calculated."]}}, "other_reactions": [{"equation": "MoO₂Cl₂ → MoO₂Cl* + Cl* (one of its paths)", "doubts": ["Some of these results are doubtful; see the notes after them."], "r²SCAN+rVV10": {"reaction_energy_eV": -1.89}, "notes_on_the_results": {"doubts": ["At 400 °C its product mostly falls back.", "Its reaction energy is that of a lower form of the product, to which no way was calculated."]}}]}, "HfO₂": {"doubts": ["Some of these results are doubtful; see the notes after them."], "whole_molecule": {"held_by": "2 bonds between its Mo and the face's O, 1 bond between its O and the face's Hf, 1 hydrogen bond between its Cl and the face's H and 1 hydrogen bond between its O and the face's H", "shortest_distances_Å": {"its Mo to the face's O": 2.07, "its O to the face's Hf": 2.21, "its Cl to the face's H": 2.14}, "its_most_stretched_bond": "Mo–Cl, by 9%", "bader_charge_of_the_bound_molecule_e": -0.22, "binding_energy_eV": {"r²SCAN+rVV10": -1.92, "rev-vdW-DF2": -1.5, "optB88-vdW": -1.7, "HSE06-D3(BJ)": -1.88, "ωB97M-V": -1.86, "spread": "0.42 eV (22%)"}, "vibrations": "calculated", "desorption": {"log10_prefactor_per_second_at_400_C": 18.1, "log10_rate_constant_per_second": {"r²SCAN+rVV10": [0.8, 4.7, 7.1], "rev-vdW-DF2": [4.8, 7.8, 9.7], "optB88-vdW": [3.0, 6.4, 8.5], "HSE06-D3(BJ)": [1.3, 5.0, 7.4], "ωB97M-V": [1.4, 5.1, 7.5], "spread": [4.0, 3.1, 2.6]}}}, "fastest_reaction_by_r²SCAN+rVV10_at_400_C": {"equation": "O–H* + MoO₂Cl₂ → O–MoO₂Cl* + HCl", "doubts": ["Some of these results are doubtful; see the notes after them."], "sort": "exchange of its Cl with the face's O–H", "lengths_at_its_top_Å": {"O–H, parting": 1.37, "H–Cl, forming": 1.44, "Mo–O, forming": 1.89}, "reaction_energy_with_the_by_product_in_the_gas_eV": {"r²SCAN+rVV10": -1.02, "rev-vdW-DF2": -0.77, "optB88-vdW": -0.89, "HSE06-D3(BJ)": -1.1, "ωB97M-V": -1.01, "spread": "0.33 eV (32%)"}, "the_same_with_the_product_settled_to_a_lower_form_which_the_rates_do_not_use_eV": {"r²SCAN+rVV10": -1.22, "rev-vdW-DF2": -0.93, "optB88-vdW": -1.05, "HSE06-D3(BJ)": -1.31, "ωB97M-V": -1.21, "spread": "0.38 eV (31%)"}, "desorption_barrier_of_the_by_product_eV": {"r²SCAN+rVV10": 0.36, "rev-vdW-DF2": 0.33, "optB88-vdW": 0.36, "HSE06-D3(BJ)": 0.38, "ωB97M-V": 0.28, "spread": "0.10 eV (28%)"}, "vibrations": "calculated", "log10_prefactor_per_second_at_400_C": 12.4, "notes_on_the_results": {"doubts": ["An approximate top stands in for its transition state, so its rate is rough.", "Its top is a saddle that a separate search of ours found, and wasn't converged again here."]}}, "other_reactions": [{"equation": "MoO₂Cl₂ → MoO₂Cl* + Cl*", "doubts": ["Some of these results are doubtful; see the notes after them."], "r²SCAN+rVV10": {"reaction_energy_eV": -1.87}, "notes_on_the_results": {"doubts": ["At 400 °C its product mostly falls back.", "One of its bonds parts where no saddle was located, so its saddle is that of another stage.", "Its saddle is very loose, or another motion's."]}}, {"equation": "O–H* + MoO₂Cl₂ → O–MoOCl₂(OH)*", "doubts": ["Some of these results are doubtful; see the notes after them."], "r²SCAN+rVV10": {"reaction_energy_eV": -1.96}, "notes_on_the_results": {"doubts": ["At 400 °C its product mostly falls back.", "Its reaction energy is that of a lower form of the product, to which no way was calculated."]}}], "notes_on_the_results": {"doubts": ["D3's coefficients for Mo switch near these structures, by a step of about 0.09 eV for each such atom, so HSE06-D3(BJ)'s values are less sure."]}}}, "inhibitor_on_the_clean_surfaces": {"Cu(111)": {"cell": "1.48 nm², 108 atoms before the gas, 3×3 k-points and 540 eV", "whole_molecule": {"held_by": "no bond or hydrogen bond, going by distances", "shortest_distances_Å": {"its O to the face's Cu": 2.24}, "bader_charge_of_the_bound_molecule_e": -0.05, "binding_energy_eV": {"rev-vdW-DF2": -0.89, "optB88-vdW": -1.09}, "vibrations": "calculated", "desorption": {"log10_prefactor_per_second_at_400_C": 18.4, "log10_rate_constant_per_second": {"r²SCAN+rVV10": [7.1, 9.6, 11.2], "rev-vdW-DF2": [10.9, 12.6, "at once"], "optB88-vdW": [8.9, 11.1, 12.4], "spread": [3.8, 3.0, null]}}}, "fastest_reaction_by_r²SCAN+rVV10_at_400_C": {"equation": "Si(nPr)(OMe)₃ → C₆H₁₅O₃Si* + H*, by C–H scission", "doubts": ["Some of these results are doubtful; see the notes after them."], "sort": "scission of one of its C–H bonds", "lengths_at_its_top_Å": {"C–H, parting": 1.71}, "bader_charge_of_the_gas's_atoms_at_its_end_e": -0.66, "reaction_energy_eV": {"r²SCAN+rVV10": -0.72, "rev-vdW-DF2": -0.12, "optB88-vdW": -0.22, "spread": "0.60 eV (83%)"}, "vibrations": "calculated and estimated", "log10_prefactor_per_second_at_400_C": 12.3, "notes_on_the_results": {"doubts": ["By r²SCAN+rVV10 at 400 °C its H could return within a second, so its rate holds only if that H is carried off.", "Its reaction energy is that of a lower form of the product, to which no way was calculated."]}}, "other_reactions": [{"equation": "Si(nPr)(OMe)₃ → Si(nPr)(OMe)₂* + OMe*", "doubts": ["Some of these results are doubtful; see the notes after them."], "r²SCAN+rVV10": {"reaction_energy_eV": -0.55}, "notes_on_the_results": {"doubts": ["At 400 °C its product mostly falls back.", "Its reaction energy is that of a lower form of the product, to which no way was calculated."]}}]}, "HfO₂": {"whole_molecule": {"held_by": "1 bond between its O and the face's Hf and 1 hydrogen bond between its O and the face's H", "shortest_distances_Å": {"its O to the face's Hf": 2.37, "its O to the face's H": 1.99}, "bader_charge_of_the_bound_molecule_e": 0.01, "binding_energy_eV": {"r²SCAN+rVV10": -1.54, "rev-vdW-DF2": -1.2, "optB88-vdW": -1.58, "HSE06-D3(BJ)": -1.63, "ωB97M-V": -1.67, "spread": "0.47 eV (31%)"}, "vibrations": "calculated", "desorption": {"log10_prefactor_per_second_at_400_C": 20.4, "log10_rate_constant_per_second": {"r²SCAN+rVV10": [7.0, 10.0, 11.9], "rev-vdW-DF2": [10.3, 12.6, "at once"], "optB88-vdW": [6.7, 9.8, 11.7], "HSE06-D3(BJ)": [6.2, 9.4, 11.4], "ωB97M-V": [5.7, 9.1, 11.1], "spread": [3.5, null]}}}, "fastest_reaction_by_r²SCAN+rVV10_at_400_C": {"equation": "O–H* + Si(nPr)(OMe)₃ → O–Si(nPr)(OMe)₂* + MeOH", "sort": "exchange of its OMe with the face's O–H", "lengths_at_its_top_Å": {"O–H, parting": 1.24, "Si–O, parting": 1.88, "H–O, forming": 1.19, "Si–O, forming": 1.64}, "reaction_energy_with_the_by_product_in_the_gas_eV": {"r²SCAN+rVV10": -0.8, "rev-vdW-DF2": -0.69, "optB88-vdW": -0.84, "HSE06-D3(BJ)": -0.94, "ωB97M-V": -0.83, "spread": "0.25 eV (31%)"}, "the_same_with_the_product_settled_to_a_lower_form_which_the_rates_do_not_use_eV": {"r²SCAN+rVV10": -1.09, "rev-vdW-DF2": -0.87, "optB88-vdW": -1.13, "HSE06-D3(BJ)": -1.22, "ωB97M-V": -1.2, "spread": "0.35 eV (32%)"}, "desorption_barrier_of_the_by_product_eV": {"r²SCAN+rVV10": 1.14, "rev-vdW-DF2": 1.02, "optB88-vdW": 1.12, "HSE06-D3(BJ)": 1.05, "ωB97M-V": 1.12, "spread": "0.12 eV (11%)"}, "vibrations": "calculated", "log10_prefactor_per_second_at_400_C": 10.8}, "other_reactions": [{"equation": "Si(nPr)(OMe)₃ → Si(nPr)(OMe)₂* + OMe*, with further changes of bonds", "r²SCAN+rVV10": {"reaction_energy_eV": -1.93}, "notes_on_the_results": {"doubts": ["At 400 °C its product mostly falls back.", "Bonds other than its own changed too, and the energies include that.", "A path with a saddle 0.19 eV lower was passed over, for its poorer product or its other stages."]}}]}}, "inhibitor_layers": {"Cu(111)": {"form": "a layer of SiC₆H₁₅O₃ from Si(nPr)(OMe)₃, held by C–Cu and O–Cu bonds (Si(nPr)(OMe)₃ → SiC₆H₁₅O₃* + ½ H₂)", "molecules_in_the_cell": 3, "molecules_per_nm2": 2.0, "height_Å": 6.2, "bonds_to_the_face": {"C–Cu": {"for_each_molecule": 1.0, "mean_Å": 2.05}}, "share_of_the_face_hidden_from_above": 0.94, "widest_opening_from_above_Å": 1.5, "widest_opening_with_one_missing_Å": 4.8, "energy_of_adding_the_first_eV": {"r²SCAN+rVV10": -0.35, "rev-vdW-DF2": 0.07, "optB88-vdW": -0.09, "spread": "0.42 eV (120%)"}, "notes_on_the_results": {"doubts": ["By r²SCAN+rVV10 this form wouldn't be taken up in 100 s at 100 Pa and then stay for a second, between 100 and 300 °C, so the layer may not form.", "At 200 °C, with the inhibitor at 100 Pa and what it gives off at 0.1 Pa, this layer's free energy is about 1.4 eV a cell above that of the clean face, by r²SCAN+rVV10 and a lone molecule's thermal terms. So it would fill only with more of the inhibitor, or less of that gas."]}}, "HfO₂": {"form": "a layer of SiC₅H₁₃O₂ from Si(nPr)(OMe)₃, held by Si–O bonds, in place of some of the face's H (Si(nPr)(OMe)₃ + H* → SiC₅H₁₃O₂* + CH₄O)", "molecules_in_the_cell": 3, "molecules_per_nm2": 2.5, "bonds_to_the_face": {"Si–O": {"for_each_molecule": 1.0, "mean_Å": 1.61}, "O–Hf": {"for_each_molecule": 0.7, "mean_Å": 2.52}}, "hydrogen_bonds": {"the face's O–H to its O": {"for_each_molecule": 0.7, "mean_Å": 1.82}}, "share_of_the_face_hidden_from_above": 0.96, "widest_opening_from_above_Å": 1.4, "widest_opening_with_one_missing_Å": 4.1, "face's_protons_left_in_the_cell": {"O–H": 5}, "energy_of_adding_the_first_eV": {"r²SCAN+rVV10": -1.0, "rev-vdW-DF2": -0.85, "optB88-vdW": -1.1, "HSE06-D3(BJ)": -1.19, "ωB97M-V": -1.07, "spread": "0.34 eV (34%)"}, "loss_by_heat": {"equation": "C₅H₁₃O₃Si* + H* → C₅H₁₄O₃Si", "doubts": ["Some of these results are doubtful; see the notes after them."], "reaction_energy_with_the_by_product_in_the_gas_eV": {"r²SCAN+rVV10": 2.25, "rev-vdW-DF2": 1.91, "optB88-vdW": 2.3, "HSE06-D3(BJ)": 2.2, "ωB97M-V": 2.36, "spread": "0.45 eV (20%)"}, "vibrations": "calculated", "log10_rate_per_molecule_per_second": {"r²SCAN+rVV10": [1.1, 5.6, 7.6], "rev-vdW-DF2": [4.3, 7.2, 8.5], "optB88-vdW": [0.5, 5.3, 7.9], "HSE06-D3(BJ)": [1.6, 5.9, 7.8], "ωB97M-V": [0.0, 4.7, 6.8], "spread": [4.3, 2.5, 1.7]}, "notes_on_the_results": {"doubts": ["A stretch of its way has no located saddle, and a higher one may lie there.", "The layer is crowded, in that its weakest molecule gains 0.5 eV less than a lone one in r²SCAN+rVV10. Any one molecule's loss can relieve that, so a fast loss may only thin the layer."]}}, "loss_by_H₂": {"equation": "C₅H₁₃O₃Si* + H₂ → C₅H₁₄O₃Si + H*", "doubts": ["Its top is the highest structure on the lowest way through all that DFT's search calculated, and may be no true saddle.", "Some of these results are doubtful; see the notes after them."], "reaction_energy_with_the_by_product_in_the_gas_eV": {"r²SCAN+rVV10": 2.75, "rev-vdW-DF2": 2.48, "optB88-vdW": 2.9, "HSE06-D3(BJ)": 2.59, "ωB97M-V": 2.76, "spread": "0.42 eV (15%)"}, "vibrations": "calculated and estimated", "log10_rate_per_molecule_per_second": {"r²SCAN+rVV10": [-14.3, -8.8, -6.2], "rev-vdW-DF2": [-12.3, -8.6, -6.3], "optB88-vdW": [-15.7, -9.7, -6.7], "HSE06-D3(BJ)": [-12.8, -8.1, -5.9], "ωB97M-V": [-14.5, -9.4, -6.9], "spread": [3.4, 1.6, 1.0]}, "notes_on_the_results": {"doubts": ["An approximate top stands in for its transition state, so its rate is rough.", "Its top has no imaginary vibration among the atoms that were moved, so it's very flat, or needs more of the face to move.", "The layer is crowded, in that its weakest molecule gains 0.5 eV less than a lone one in r²SCAN+rVV10. Any one molecule's loss can relieve that, so a fast loss may only thin the layer."]}}}}, "precursor_on_a_full_layer": {"Cu(111)": "It wasn't calculated, since this layer isn't shown to stay at any of these temperatures, by any of the methods.", "HfO₂": {"note": "These take the layer as given, though r²SCAN+rVV10 doesn't show it to stay at 250 or 400 or 550 °C.", "doubts": ["Some of these results are doubtful; see the notes after them."], "not_searched": ["The clean face's reaction O–H* + MoO₂Cl₂ → O–MoOCl₂(OH)* wasn't searched here."], "whole_molecule": {"held_by": "no bond or hydrogen bond, going by distances", "shortest_distances_Å": {"its Mo to an inhibitor's H": 2.92}, "height_of_its_Mo_above_the_undisturbed_layer's_highest_heavy_atom_Å": 0.9, "bader_charge_of_the_bound_molecule_e": -0.02, "binding_energy_eV": {"r²SCAN+rVV10": -0.39, "rev-vdW-DF2": -0.34, "optB88-vdW": -0.52, "HSE06-D3(BJ)": -0.49, "spread": "0.18 eV (46%)"}, "vibrations": "estimated", "desorption": {"log10_rate_constant_per_second": {"r²SCAN+rVV10": ["at once", "at once", "at once"], "rev-vdW-DF2": ["at once", "at once", "at once"], "optB88-vdW": [12.8, "at once", "at once"], "HSE06-D3(BJ)": ["at once", "at once", "at once"]}}}, "other_reactions": [{"equation": "O–[C₅H₁₃O₂Si]* + MoO₂Cl₂ → O–MoOCl₂(O[C₅H₁₃O₂Si])*, where the inhibitor's group is in square brackets", "doubts": ["Some of these results are doubtful; see the notes after them."], "notes_on_the_results": {"doubts": ["At 400 °C its product mostly falls back.", "Its saddle wasn't followed down to the reactants and the products.", "Other bonds changed too, or an inhibitor was pushed up, and the energies include that."]}}], "notes_on_the_results": {"doubts": ["D3's coefficients for Mo switch near these structures, by a step of about 0.14 eV for each such atom, so HSE06-D3(BJ)'s values are less sure."]}}}, "precursor_on_a_layer_with_one_molecule_missing": {"Cu(111)": "It wasn't calculated, since this layer isn't shown to stay at any of these temperatures, by any of the methods.", "HfO₂": {"note": "These take the layer as given, though r²SCAN+rVV10 doesn't show it to stay at 250 or 400 or 550 °C.", "doubts": ["Some of these results are doubtful; see the notes after them."], "not_searched": ["The clean face's reaction O–H* + MoO₂Cl₂ → O–MoOCl₂(OH)* wasn't searched here."], "whole_molecule": {"held_by": "bonding of its Mo to the face's O, bonding of its O to the face's Hf and hydrogen bonding of its Cl to the face's H", "shortest_distances_Å": {"its Cl to the face's H": 2.51, "its O to the face's Hf": 2.29, "its Mo to the face's O": 2.01}, "height_of_its_Mo_above_the_undisturbed_layer's_highest_heavy_atom_Å": -2.4, "bader_charge_of_the_bound_molecule_e": -0.24, "binding_energy_eV": {"r²SCAN+rVV10": -1.52, "rev-vdW-DF2": -1.27, "optB88-vdW": -1.56, "HSE06-D3(BJ)": -1.64, "ωB97M-V": -1.52, "spread": "0.37 eV (24%)"}, "vibrations": "estimated", "desorption": {"log10_prefactor_per_second_at_400_C": 17.2, "log10_rate_constant_per_second": {"r²SCAN+rVV10": [2.5, 5.8, 7.9], "rev-vdW-DF2": [5.0, 7.7, 9.4], "optB88-vdW": [2.1, 5.5, 7.6], "HSE06-D3(BJ)": [1.3, 4.9, 7.1], "ωB97M-V": [2.5, 5.8, 7.9], "spread": [3.7, 2.8, 2.3]}}}, "other_reactions": [{"equation": "O–[C₅H₁₃O₂Si]* + MoO₂Cl₂ → O–MoO₂Cl* + [C₅H₁₃O₂Si]Cl*, where the inhibitor's group is in square brackets", "doubts": ["Some of these results are doubtful; see the notes after them."], "r²SCAN+rVV10": {"reaction_energy_eV": -0.91}, "notes_on_the_results": {"doubts": ["At 400 °C its product mostly falls back.", "Other bonds changed too, or an inhibitor was pushed up, and the energies include that."]}}], "notes_on_the_results": {"doubts": ["Other bonds changed too, or an inhibitor was pushed up, and the energies include that.", "D3's coefficients for Mo switch near these structures, by a step of about 0.13 eV for each such atom, so HSE06-D3(BJ)'s values are less sure."]}}}, "comparison": {"about": "These are calculated steps on ideal slabs, and no forecast of whether or where a film grows, even where the methods agree. A rule that we built on such steps called 22 of 50 published cases of selective deposition rightly (44%), where always saying “no selectivity” gets 25. What follows comes from the same states as the rates above. The precursor's uptake is how often an empty site gains it for at least a second. Where the bound molecule stays that long, every collision is assumed to count, less any that a calculated saddle before that state turns back. Otherwise it's the collisions times the chance of its likeliest reaction that leaves its central atom there. It has a range where a product can fall back or carry that atom off, or where the whole molecule, if it ignored its neighbours, would fill most sites but leaves within a second, as the further step that uses that state up takes a second or no time. Where r²SCAN+rVV10 has a by-product leave within that second, its calculated exit is the further step, and gives no range. By our own criterion the inhibitor stays where a lone molecule takes the layer's form within 100 s at 100 Pa, and then can't return to the gas within a second. A form that loses an H to a metal, or an acidic one to a bare metallic nitride's N or a metal's adsorbed O (whose hop to the metal is assumed), stays instead unless it's over 0.2 eV uphill in free energy, with that H adsorbed or gone as H₂ at 0.1 Pa, and always where we lack the H's energy. The layer is then taken to be complete, unless heat removes one of its molecules, or takes one over the top of a scission on a metal (other than a β hydrogen's), within a second, which may only thin it, and the precursor then has no rate. Nor has it where a form that wouldn't last crosses such a top, or loses one of two fragments other than H, sooner than it returns to the gas. Otherwise, where no form stays the surface is taken to be clean, though a few molecules may still break there, and where only another form does, whose layer wasn't calculated, the precursor has no rate. A layer is full by our own cut-off on what a further molecule gains, and a missing molecule's site is as it was before the inhibitor came. Further bonds, cross-links and reactions of a molecule's leftover ligands are left out, and only a few sorts of loss were searched. A form that has given off a by-product is assumed not to return, though on a hydroxylated oxide it might, by taking a neighbouring OH's proton.", "the_inhibitor's_fate": {"Cu(111)": {"r²SCAN+rVV10": ["doesn't stay", "doesn't stay", "doesn't stay"], "rev-vdW-DF2": ["doesn't stay", "doesn't stay", "doesn't stay"], "optB88-vdW": ["doesn't stay", "doesn't stay", "doesn't stay"]}, "HfO₂": {"r²SCAN+rVV10": ["thins or decomposes", "thins or decomposes", "thins or decomposes"], "rev-vdW-DF2": ["thins or decomposes", "thins or decomposes", "thins or decomposes"], "optB88-vdW": ["thins or decomposes", "thins or decomposes", "thins or decomposes"], "HSE06-D3(BJ)": ["thins or decomposes", "thins or decomposes", "thins or decomposes"], "ωB97M-V": ["stays", "thins or decomposes", "thins or decomposes"]}}, "log10_of_the_precursor's_uptake_on_Cu(111)_over_that_on_HfO₂": {"without the inhibitor": {"r²SCAN+rVV10": [-0.1, "-3.3 to 0.0", "-5.7 to 0.0"], "rev-vdW-DF2": ["-6.0 to 0.0", "-8.4 to -0.1", "-9.8 to -0.4"], "optB88-vdW": ["-5.7 to 0.0", "-8.2 to -0.1", "-9.7 to -0.3"], "spread": [5.9, 5.1, 4.1]}}, "at_400_C": {"the inhibitor": "By r²SCAN+rVV10, on Cu(111) the inhibitor doesn't stay, and on HfO₂ it thins or decomposes. On HfO₂ heat removes a better-held molecule of the layer in very roughly 10^-6 s (C₅H₁₃O₃Si* + H* → C₅H₁₄O₃Si, +2.2 eV). What that leaves can differ from the calculated gap.", "without the inhibitor": "By r²SCAN+rVV10, on Cu(111) the precursor is taken up by reacting (MoO₂Cl₂ → MoO₂Cl* + Cl* (one of its paths)), at about 10^1 s⁻¹, or at about 10^4 s⁻¹ if that product, which can fall back, is used up at once. On HfO₂ the precursor is taken up by reacting (O–H* + MoO₂Cl₂ → O–MoO₂Cl* + HCl), at very roughly 10^4 s⁻¹. On HfO₂ the top is approximate, so the rate is rough. Its calculated uptake is left undecided between the two by all 3 methods. It's over 1 s⁻¹ on both by r²SCAN+rVV10."}}}